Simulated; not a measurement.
{"formula": "RhGa3", "space_group": "P4_2/mnm", "property": "relaxed structure and ground state", "method": {"name": "optB86b-vdW", "program": "VASP 6.6.1", "in_general": "The crystal is relaxed with density functional theory in VASP, a plane-wave PAW code, using optB86b-vdW, a nonlocal van der Waals functional, with spin. DFT starts from a learned potential's guess (PET-MAD or PET-OMat) where that lies near the starting structure, and from the starting structure too where the guess goes far. A few collinear magnetic orders are tried wherever a moment survives, and the relaxation keeps the starting symmetry unless such an order lowers it. All this is at 0 K, for perfectly ordered crystals, without zero-point energy, spin–orbit coupling or a Hubbard U. VASP gives the energies, forces and stresses, and our own optimiser moves the atoms and the cell, with the stress corrected for the finite cutoff."}, "values": {"volume_Å3_per_atom": 17.57, "density_g_per_cm3": 7.37, "formation_energy_eV_per_atom": -0.396, "band_gap_eV": 0.0, "magnetic_order": "none"}, "structure": {"cell": {"a": 6.513, "c": 6.628}, "sites": [["Rh", "4f", 0.1595, 0.1595, 0], ["Ga", "4c", 0, 0.5, 0], ["Ga", "8j", 0.355, 0.355, 0.2514]], "relaxed_in": "optB86b-vdW", "starting_structure": "a calculated one from the Materials Project", "before_relaxation": {"space_group": "P4_2/mnm", "cell": {"a": 6.484, "c": 6.594}, "sites": [["Rh", "4f", 0.1601, 0.1601, 0], ["Ga", "4c", 0, 0.5, 0], ["Ga", "8j", 0.3571, 0.3571, 0.2493]]}}, "notes_on_the_results": {"notes": ["Relaxed RhGa₃: space group P4_2/mnm, 16 atoms in the primitive cell, 17.57 Å³ per atom, 7.37 g/cm³", "Neighbours: Rh has 8 Ga (4 at 2.45 and 4 at 2.58 Å) and 1 Rh at 2.94 Å. Ga1 has 2 Rh at 2.45 Å (180° apart) and 8 Ga (4 at 2.99 and 4 at 3.00 Å). Ga2 has 3 Rh (1 at 2.45 and 2 at 2.58 Å) and 5 Ga (1 at 2.67, 2 at 2.99 and 2 at 3.00 Å).", "Formation energy: −0.396 eV per atom, from fcc Rh (space group Fm-3m) and α-Ga (space group Cmce).", "Magnetism: no moments survive from a start with parallel spins.", "Band gap (optB86b-vdW): none, as the valence and conduction bands overlap, by at least 0.55 eV. The density of states at the Fermi level, averaged over about 0.1 eV, is 0.19 per eV per atom."]}, "run_times": {"this_calculation": ["VASP, optB86b-vdW single point, 2 runs (16 atoms): 54 s (3×3×3 k-mesh, spin-polarised, light settings) and 1.9 min (180 k-points) on 32 vCPUs.", "The learned potential PET-OMat, finite-difference Hessian to precondition DFT's relaxation (16 atoms): 14 s on 4 vCPUs (Intel Xeon).", "VASP, optB86b-vdW relaxation (16 atoms, 5×5×5 k-mesh, 4 steps): 6.3 min on 32 vCPUs (AMD EPYC).", "VASP, optB86b-vdW single point with band energies (16 atoms, 150 k-points, bands at 238 k-points): 6.5 min on 32 vCPUs (Intel Xeon).", "Together these used 8.3 vCPU-hours."]}}